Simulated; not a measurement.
{"material": "amorphous Hf₆₄Al₁₈Zr₁₈ oxide", "nominal_atomic_percent": {"Al": 6.19, "Hf": 21.99, "O": 65.64, "Zr": 6.19}, "how_its_cells_were_made": "The learned potential PET-MAD-S 1.6 cooled 6 melts of about 99 atoms (starting temperature 3700 to 4300 K) at 82 to 96 K/ps, with its pressure corrected to DFT's, to 45% of their starting temperature, and then to 300 K in a few ps. VASP, in r²SCAN+rVV10 without spin, then relaxed each glass's atoms and volume at 0 K. Springs kept the hot anions from pairing. So fast a quench leaves more disorder than a real glass has, and the composition may really crystallise or unmix.", "cell": "Number 1 of 6. One cell's values scatter about the glass's.", "atoms_in_the_cell": {"Al": 6, "Hf": 22, "O": 65, "Zr": 6}, "structure": {"method": "A learned potential's quench, last relaxed in r²SCAN+rVV10 by our DFT code.", "cubic_cell_side_angstrom": 10.55, "positions_angstrom": {"Al": [[3.03, 6.14, 8.64], [0.75, 7.87, 10.24], [2.38, 3.66, 3.03], [8.76, 6.19, 6.27], [5.05, 2.43, 1.41], [4.16, 1.35, 3.73]], "Hf": [[6.1, 4.53, 3.93], [1.77, 0.01, 1.14], [0.73, 5.3, 0.73], [8.19, 3.08, 6.72], [8.37, 8.71, 8.02], [3.73, 10.53, 8.89], [7.14, 7.35, 2.43], [2.52, 3.27, 9.46], [2.97, 10.12, 5.61], [3.53, 6.66, 1.8], [9.7, 2.6, 0.94], [9.41, 4.63, 3.91], [3.3, 6.32, 5.25], [1.51, 3.0, 5.82], [5.59, 7.23, 9.93], [6.14, 5.73, 7.28], [9.28, 9.81, 1.58], [8.23, 5.43, 9.82], [5.61, 3.19, 9.11], [7.45, 1.55, 3.2], [0.44, 7.5, 3.44], [0.48, 0.89, 8.17]], "O": [[4.09, 1.89, 8.35], [9.73, 7.28, 7.3], [10.25, 9.56, 8.02], [7.76, 3.26, 9.78], [0.27, 1.12, 1.86], [6.39, 3.24, 2.3], [1.95, 7.81, 8.96], [3.22, 1.72, 5.7], [8.14, 9.75, 9.79], [9.22, 7.87, 2.38], [10.05, 3.68, 5.71], [5.31, 9.25, 9.52], [1.52, 7.27, 1.18], [1.7, 5.15, 9.49], [0.64, 9.44, 2.69], [7.76, 5.53, 3.11], [9.38, 4.56, 0.73], [7.33, 9.31, 1.74], [9.86, 6.5, 4.88], [3.81, 6.43, 10.35], [7.1, 6.46, 0.62], [5.0, 5.82, 2.92], [2.57, 4.91, 1.82], [2.18, 6.37, 6.87], [2.55, 4.44, 4.69], [1.11, 2.61, 3.77], [1.16, 8.86, 5.24], [1.37, 2.75, 7.83], [9.97, 1.43, 9.87], [0.35, 9.5, 0.18], [5.86, 1.38, 10.45], [5.14, 2.76, 4.52], [6.08, 3.67, 7.05], [8.99, 0.15, 3.5], [2.61, 0.23, 3.59], [4.69, 6.96, 7.98], [7.35, 7.18, 8.81], [8.2, 1.12, 1.18], [4.24, 3.29, 0.1], [9.19, 1.62, 7.62], [3.88, 8.3, 5.56], [7.77, 4.74, 5.35], [0.27, 5.49, 2.8], [5.49, 0.88, 2.43], [3.78, 4.44, 8.31], [3.53, 2.45, 2.46], [6.13, 5.15, 9.3], [2.01, 0.99, 9.78], [5.11, 5.6, 5.51], [0.72, 1.02, 5.89], [7.36, 9.8, 6.79], [10.01, 6.69, 10.11], [5.19, 8.0, 1.37], [6.67, 1.63, 7.93], [8.98, 2.88, 2.96], [5.03, 0.14, 4.82], [3.63, 10.18, 0.62], [7.25, 7.2, 6.33], [8.37, 5.03, 7.7], [1.07, 3.26, 0.56], [6.38, 8.29, 4.0], [2.48, 7.09, 3.57], [7.44, 1.97, 5.19], [4.63, 10.28, 7.08], [2.17, 10.07, 7.55]], "Zr": [[7.95, 1.18, 9.42], [5.28, 1.69, 6.34], [0.42, 0.62, 3.94], [0.97, 8.13, 7.16], [5.92, 8.85, 5.75], [5.7, 10.04, 0.86]]}}, "density": {"method": "The volume that VASP's r²SCAN+rVV10 gave after the learned potential's quench.", "known_error": "It was 4% from the measured density (root mean square) in 45 oxide glasses and dense films.", "g_per_cm3": 8.03}, "thermal_conductivity": {"method": "Calculated by the harmonic theory of Allen and Feldman, in r²SCAN+rVV10 without spin, by our plane-wave PAW DFT code. That relaxed the cell's atoms again at its volume, to 0.003 eV/Å, and found its force constants by perturbation theory, at 500 eV and Γ. They were interpolated to 4×4×4 wavevectors, with the long-ranged forces of the Born charges. A mode's diffusivity sums its couplings to the others by the heat flux, and we gave that sum's delta function a Gaussian's standard deviation of 1.2 meV, which is four spacings of the lower half of the modes. The modes have Bose–Einstein statistics, and the structure is frozen at every temperature. Anharmonicity, the long free paths of sound waves, any electrons' heat and a film's interfaces are left out.", "known_error": "It usually reads low, and it failed its check on films. For about 55 bulk oxide glasses at room temperature, it gave a median 0.8 of the measured value, and 0.65 to 1.1 for eight in ten. About a quarter of those were measured as diffusivities, which we multiplied by our own heat capacities. For 19 oxide and nitride films the median was 0.8 too, but that range was 0.5 to 1.6, and it predicted the changes between one laboratory's films no better than assuming none. In–Zn and In–Ga–Zn oxides read 0.45 to 0.75, and no oxide of Hf or Zr could be checked. Other temperatures are nearly unchecked, and the cold values can be much lower still, as Si₃N₄'s was at 100 K.", "cautions": ["Some of these results are doubtful; see the notes after them."], "at_300_k_w_per_m_k": 0.881, "along_x_y_and_z_at_300_k_w_per_m_k": [0.923, 0.81, 0.911], "by_temperature_w_per_m_k": {"100 K": 0.423, "150 K": 0.587, "200 K": 0.716, "250 K": 0.812, "300 K": 0.881, "400 K": 0.97, "500 K": 1.02, "600 K": 1.05}, "notes_on_the_results": {"cautions": ["In this cell, some interpolated modes away from Γ are imaginary, and are left out."]}}, "dielectric_response": {"method": "Perturbation theory in r²SCAN+rVV10 by our DFT code, on a shifted 2×2×2 mesh, with the ions' part from the harmonic modes at Γ. One soft mode can dominate that part in a cell.", "known_error": "These weren't themselves checked against measurements. In 356 oxide cells both constants were a median 2% above those of a method in VASP, whose static constant erred by about 25% against measured oxides. That one was 1.6 to 1.8 times too high for five of nine films with much La or Zr, and only 0.4 to 0.6 of the four highest measured constants, those of Nb₂O₅, SrTa₂O₆, LaLuO₃ and a bismuth borate.", "electronic_dielectric_constant": 4.29, "static_dielectric_constant": 23.5, "mean_born_charges_e": {"Al": 3.07, "Hf": 4.98, "O": -2.43, "Zr": 5.06}}, "run_times": ["r²SCAN+rVV10 relaxation, perturbation theory with a field and Allen–Feldman sums in our DFT code (99 atoms): 679 s on 16 vCPUs (AMD EPYC)."]}